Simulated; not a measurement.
{"formula": "LaTaON2", "space_group": "Fmmm", "property": "spin–orbit splittings at the band edges", "method": {"name": "r²SCAN with spin–orbit coupling", "program": "dft", "known_error": "In our tests on 11 semiconductors with no atom heavier than tellurium, r²SCAN's split-off energies were typically 5% under the measured ones (in Carrier and Wei, arXiv:cond-mat/0403409), while its gaps are usually too narrow, and its spin splittings have had only one test against measurement (Sakano et al., arXiv:1205.3005)."}, "notes": ["The bands, and so the gap, were made self-consistent with spin–orbit coupling, with no atom moved.", "The crystal has an inversion, which with time reversal keeps every level twofold, so no band's spins are split.", "Coordinates of k are in the reciprocal axes of the conventional cell."], "structure": {"cell": {"a": 7.91, "b": 8.031, "c": 8.268}, "sites": [["La", "8i", 0, 0, 0.2459], ["Ta", "8e", 0.25, 0.25, 0], ["O", "8h", 0, 0.3103, 0], ["N", "8f", 0.25, 0.25, 0.25], ["N", "8g", 0.1901, 0, 0]], "relaxed_in": "r²SCAN", "starting_structure": "a calculated one from the Materials Project"}, "values": {"r²SCAN_gap_without_the_coupling_eV": 0.99, "r²SCAN_gap_with_the_coupling_eV": 0.98, "valence_top_at": "Γ", "conduction_bottom_at": "zone-boundary point k = (0, 1, 0)", "valence_spin_splitting_meV": 0, "valence_spin_splitting_coefficient_α_eV_Å": 0, "conduction_spin_splitting_meV": 0, "conduction_spin_splitting_coefficient_α_eV_Å": 0}, "measured": ["Measured on LaTaON2 (perovskite): optical gap 2.0 eV (powder, 298 K, diffuse reflectance onset).", "Measured on LaTaON2 (perovskite): optical gap 2.0 eV (powder, from absorption onset wavelength, diffuse reflectance).", "Measured on LaTaON2 (phase not stated): optical gap 2.0 eV (powder, diffuse reflectance onset)."], "ground_state": {"method": "r²SCAN", "program": "dft", "energy_above_hull_meV_per_atom": 50, "magnetic_order": "none"}, "notes_on_the_results": {"notes": ["Without the coupling, neither edge is a threefold level that lies clear of the other bands, so no split-off energy is given.", "The remaining notes are on the crystal's structure and ground state.", "The crystal's relaxation began in space group C2/m with 10 atoms in the primitive cell, and ended within 0.03 Å of the higher symmetry of space group Fmmm.", "The crystal lies 50 meV per atom above another structure of this formula, one from OQMD in space group P1.", "At its size, the gap in r²SCAN is typically 20 to 40% too narrow, by our tests, and can be under half the real one."]}, "run_times": {"this_property": ["r²SCAN+SOC single point with band energies (10 atoms, 4×4×4 k-mesh, with a search for the band edges): 83 s on 16 vCPUs (AMD EPYC)."]}}